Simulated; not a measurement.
{"formula": "Mg2NiO4", "space_group": "Imma", "property": "electronic permittivity and Born charges", "method": {"name": "HSE06 perturbation theory, with the ions held, on the structure from r²SCAN+U (U = 2.4 eV on Ni)", "program": "dft", "known_error": "In our tests of HSE06 on 19 crystals without moments, the electronic permittivity was typically 2% from the measured one, and at worst 35% too low."}, "notes": ["The indices and the reflectance, at normal incidence, hold well below the gap and above the vibrations, and the polarisability is by Clausius and Mossotti's relation. A single permittivity is a mean over directions, and the single index and the reflectance follow from the mean electronic permittivity. The principal indices are listed lowest first, and the birefringence is their spread.", "Tensors have x along a and y in the plane of a and b, and a Born tensor is that of the atom at its site's listed position, with a row for each direction of the field. An element's sites are numbered in the structure's order.", "The structure's stability wasn't tested in HSE06.", "The remaining notes are on the crystal's structure and ground state.", "In a compound of low-spin Fe, Co or Ni without moments, the gap in r²SCAN+U can be too wide as well as too narrow."], "caution": "Some of these results are doubtful; see the notes after them.", "structure": {"cell": {"a": 5.778, "b": 5.806, "c": 8.367}, "sites": [["Mg", "4a", 0, 0, 0], ["Mg", "4e", 0, 0.25, 0.6069], ["Ni", "4c", 0.25, 0.25, 0.25], ["O", "8h", 0, 0.0339, 0.2494], ["O", "8i", 0.2349, 0.25, 0.0271]], "relaxed_in": "r²SCAN+U (U = 2.4 eV on Ni)", "starting_structure": "a guess, made by putting other elements into another crystal's structure, and relaxing or resizing it with learned potentials"}, "values": {"electronic_permittivity": 4.93, "refractive_index": 2.22, "principal_refractive_indices": [1.909, 2.149, 2.554], "birefringence": 0.645, "reflectance_below_the_gap": 0.144, "electronic_polarisability_Å3_per_formula_unit": 9.5, "electronic_permittivity_tensor": [[6.52, 0, 0], [0, 3.65, 0], [0, 0, 4.62]], "born_charges_e": [{"site": "Mg1", "mean": 1.87, "tensor": [[1.84, 0, 0], [0, 1.94, 0.86], [0, 1.53, 1.82]]}, {"site": "Mg2", "mean": 2.24, "tensor": [[1.63, 0, 0], [0, 2.66, 0], [0, 0, 2.43]]}, {"site": "Ni", "mean": 2.65, "tensor": [[4.84, 0, 0.08], [0, 0.97, 0], [0.13, 0, 2.14]]}, {"site": "O1", "mean": -1.75, "tensor": [[-2.89, 0, 0], [0, -1.61, 0.11], [0, -0.07, -0.74]]}, {"site": "O2", "mean": -1.63, "tensor": [[-1.26, 0, -0.12], [0, -1.17, 0], [0.12, 0, -2.46]]}]}, "ground_state": {"method": "r²SCAN+U", "program": "dft", "energy_above_hull_meV_per_atom": 95, "magnetic_order": "none"}, "notes_on_the_results": {"notes": ["Where the gap without exact exchange is narrow or closed, as it is here, HSE06's electronic permittivity can be far off."]}, "run_times": {"this_property": ["HSE06 single point (14 atoms, 72 k-points): 18 s on 16 vCPUs (AMD EPYC).", "HSE06 DFPT permittivity and Born charges with their ground state (14 atoms, 72 k-points, 288-point k-mesh for the field's response in a reduced basis, 2×2×2 k-mesh for the exact exchange in that response): 3.0 h on 16 vCPUs (AMD EPYC).", "Together these used 49 vCPU-hours."]}}